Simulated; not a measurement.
{"formula": "Sr2HoRuO6", "space_group": "P2_1/c", "property": "relaxed structure and formation energy", "method": {"name": "r²SCAN", "program": "our DFT code", "known_error": "On compounds of trivalent lanthanides with 4f in the core in our tests, it missed measured volumes by 1.5% and five formation enthalpies by 0.1 eV per atom on average. Its competing phases and elements may have used any of our builds. Put on one zero, their energies agreed within 0.13 meV per atom in nine of ten, but about one magnetic run in fifty ended in another state."}, "notes": ["A learned potential took the relaxation's first steps, and DFT finished it. No distortion of lower symmetry was looked for, except any that an order of spins or orbitals brings, so the crystal may be unstable against one.", "The hull is built from a list of measured and predicted phases of these elements, in the same method. Most of those were relaxed by a learned potential and then loosely by DFT, which in a few left the potential's cell as it was.", "A label such as O1 counts that element's sites, in the structure's order.", "Our list of phases has no other structure of this formula, so none was compared.", "Ho is calculated as trivalent, with its 4f electrons held in the core, so their moment and levels are left out. Its PAW file is pslibrary's, regenerated with an added f projector that was set by agreement with VASP.", "Holding 4f in the core leaves false steps in formation energy from one lanthanide to the next. In our tests against measurement, and relative to La₂O₃, the sesquioxides in plain r²SCAN are bound too weakly by 0.4 eV for each Pr, 0.25 for Nd and 0.1 for Sm, and too strongly by up to 0.1 for Tb to Er and 0.2 for Tm. Gd's and Lu's, with 4f in the valence, are 0.15 and 0.2 too weak on that scale. The steps are smaller in alloys. The energy above the hull mostly cancels these steps. A frozen 4f shell overstates the lanthanides' contraction. In our r²SCAN tests against measured cells, insulators' volumes were typically 2% too large with Pr or Nd and 1 to 2% too small with Dy to Tm, against 0.5% too large with Y, La or Lu.", "The calculation leaves out spin–orbit coupling, which is strong on Ru, and can change or remove the moments, and with them the order and any gap.", "r²SCAN can choose the wrong magnetic order, or give one to a crystal that really has none."], "caution": "Some of these results are doubtful; see the notes after them.", "structure": {"cell": {"a": 5.757, "b": 5.79, "c": 9.953, "beta": 125.02}, "sites": [["Sr", "4e", 0.2579, 0.0323, 0.7508], ["Ho", "2a", 0, 0, 0], ["Ru", "2d", 0.5, 0, 0.5], ["O", "4e", 0.1955, 0.0161, 0.2659], ["O", "4e", 0.2687, 0.7015, 0.0366], ["O", "4e", 0.3392, 0.2303, 0.038]], "relaxed_in": "r²SCAN", "before_relaxation": {"source": "a measured one from the Crystallography Open Database", "space_group": "P2_1/c", "cell": {"a": 5.771, "b": 5.78, "c": 9.981, "beta": 125.12}, "sites": [["Sr", "4e", 0.2574, 0.0281, 0.7521], ["Ho", "2a", 0, 0, 0], ["Ru", "2d", 0.5, 0, 0.5], ["O", "4e", 0.2024, 0.0148, 0.2666], ["O", "4e", 0.2694, 0.7034, 0.0357], ["O", "4e", 0.3344, 0.228, 0.0354]]}}, "values": {"formation_energy_eV_per_atom": -2.757, "energy_above_hull_meV_per_atom": 0, "band_gap_eV": 1.08, "gap_is_direct": false, "least_direct_gap_eV": 1.27, "density_g_per_cm3": 6.57, "volume_Å3_per_atom": 13.59, "magnetic_order_without_4f_moments": "antiferromagnetic", "kind_of_order_is_decided_in_this_method": true, "net_moment_without_4f_moments_μB_per_formula_unit": 0.0, "dimensions_of_bonding": 3, "is_polar": false, "nearest_neighbours_Å": {"Ru–O": 1.96, "Ho–O": 2.2, "Sr–O": 2.53}, "neighbours": {"Sr": "10 O at 2.53 to 3.26 Å [2 more O at 3.40 to 3.43 Å]", "Ho": "6 O (2 at 2.20 and 4 at 2.21 Å) [HoO₆ octahedron]", "Ru": "6 O at 1.96 Å [RuO₆ octahedron]", "O1": "1 Ru at 1.96 Å, 1 Ho at 2.20 Å and 4 Sr (2 at 2.53 to 2.65 and 2 at 3.21 to 3.26 Å)", "O2": "1 Ru at 1.96 Å, 1 Ho at 2.21 Å and 3 Sr (1 at 2.56, 1 at 2.77 and 1 at 2.89 Å)", "O3": "1 Ru at 1.96 Å, 1 Ho at 2.21 Å and 3 Sr (1 at 2.55, 1 at 2.78 and 1 at 2.86 Å)"}, "shortest_distances_of_other_pairs_Å": {"Sr–Ru": 3.39, "Sr–Ho": 3.39}, "lowest_mixture_of_other_formulas": [{"formula": "Sr4Ru2O9", "space_group": "P321", "share_of_atoms": 0.75, "formation_energy_eV_per_atom": -2.319, "structure_is_from": "the Materials Project"}, {"formula": "Ho2O3", "space_group": "Ia-3", "share_of_atoms": 0.25, "formation_energy_eV_per_atom": -3.946, "structure_is_from": "the Materials Project"}], "energy_above_that_mixture_meV_per_atom": -31}, "measured": ["Measured at an unlisted temperature: a = 5.771 Å, b = 5.780 Å, c = 9.981 Å and β = 125.12° (Doi et al., Journal of Materials Chemistry 10, 797, 2000; COD 7221038). The relaxed volume is 0.2% smaller. In the measured cell, the relaxed fractional coordinates put every atom within 0.04 Å of its measured place.", "The measured ordered moment of its Ho atoms is 6.66 μB, at 10 K, by neutron diffraction (quoted by Doi et al., Journal of Materials Chemistry, 2003). The calculation holds the 4f electrons of Ho in the core, and so leaves out their moments. The order that was measured isn't listed here, so this moment says nothing for or against the calculated order.", "The measured Weiss temperature is −20 K (quoted by Sharma et al., arXiv:2002.10985, 2020). The calculation holds the 4f electrons of Ho in the core, and so leaves out their moments.", "Measured: volume 13.62 Å³/atom (diffraction)."], "notes_on_the_results": {"notes": ["Through its 10 O, Sr shares faces with 2 Sr, 2 Ho and 2 Ru, edges with 4 Sr, 2 Ho and 2 Ru, and corners with 8 Sr. Through its 6 O, Ho shares faces with 4 Sr, edges with 4 Sr, and corners with 6 Ru. Through its 6 O, Ru shares faces with 4 Sr, edges with 4 Sr, and corners with 6 Ho.", "The formation energy is relative to fcc Sr (ferromagnetic in r²SCAN, unlike the real metal; the moments lower that metal by about 8 meV per Sr atom), hcp Ho (taken without spin, though weak 5d moments would lower that metal by about 20 meV per atom in r²SCAN with 4f frozen), hcp Ru and O₂ molecules.", "The relaxed crystal is itself among the listed phases, one from the Materials Project, and the Materials Project or the COD lists a sample in its space group.", "The band gap is indirect, from the zone-boundary point k = (0.5, 0.5, 0) to the zone-boundary point k = (0, 0, 0.5). The least direct gap lies at the zone-boundary point k = (0, 0, 0.5). Here k is in the reciprocal axes of the conventional cell.", "Without a U, the gap in r²SCAN of a compound with moments on an open d shell can be several times too narrow."]}, "run_times": {"relaxation_and_ground_state": ["Our DFT code, r²SCAN single point, 2 runs (20 atoms): 15 s (72 k-points, light settings) and 20 s (36 k-points, spin-polarised) on 4 vCPUs (AMD EPYC).", "Our DFT code, r²SCAN single point, 12 runs (spin-polarised): from 8 s (20 atoms, 72 k-points, light settings) to 31 s (40 atoms, 36 k-points, light settings) on 16 vCPUs (AMD EPYC), summing to 4.2 min.", "Our DFT code, r²SCAN relaxation (20 atoms, 72 k-points, spin-polarised, 5 steps): 21 s on 16 vCPUs (AMD EPYC).", "Our DFT code, r²SCAN single point with band energies, 2 runs (20 atoms, 150 k-points, spin-polarised): 31 s (bands at 29 k-points) and 51 s (bands at 147 k-points) on 16 vCPUs (AMD EPYC).", "Together these used 97 vCPU-minutes."]}}